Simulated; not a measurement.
{"formula": "Ca2TaMoO6", "space_group": "C2/m", "property": "band gap", "method": {"name": "HSE06, without phonons or spin–orbit coupling", "program": "dft", "known_error": "In our one test on a magnet of a 4d or 5d metal HSE06's gap was about 2 eV wider than the measured one, and in 44 magnetic insulators of 3d metals it missed by 0.7 eV on average."}, "notes": ["Whether the gap is direct is judged in the zone of the magnetic cell, which is twice as large as the crystal's primitive cell and folds its bands.", "Spin–orbit coupling, which is left out, may change this gap.", "An atomic sphere holds only a third to three quarters of a 4d or 5d ion's spin.", "The remaining notes are on the crystal's structure and ground state.", "The gap in r²SCAN+U may be too narrow, but a U on Mo or W can also open a gap in a crystal that is really a metal.", "r²SCAN+U can choose the wrong magnetic order, or give one to a crystal that really has none."], "caution": "Some of these results are doubtful; see the notes after them.", "values": {"band_gap_eV": 2.4, "gap_type": "indirect", "least_direct_gap_eV": 2.63, "band_gap_with_spin_orbit_eV": null, "sizes_of_the_largest_moments_within_atomic_spheres_μB": {"Mo": 1.65}}, "structure": {"cell": {"a": 9.623, "b": 5.62, "c": 5.602, "beta": 125.07}, "sites": [["Ca", "4i", 0.2506, 0, 0.7721], ["Ta", "2a", 0, 0, 0], ["Mo", "2d", 0, 0.5, 0.5], ["O", "4i", 0.2396, 0, 0.3476], ["O", "8j", 0.0605, 0.2446, 0.8203]], "relaxed_in": "r²SCAN+U (U = 2.7 eV on Mo)", "starting_structure": "a calculated one from the Alexandria database"}, "ground_state": {"method": "r²SCAN+U", "program": "dft", "energy_above_hull_meV_per_atom": 0, "band_gap_eV": 2.57, "band_gap_with_spin_orbit_eV": 2.52, "magnetic_order": "antiferromagnetic"}, "notes_on_the_results": {"notes": ["HSE06 can hold up moments and open a false gap in a compound of a 4d or 5d metal that is really a metal, as many ruthenates and molybdates are.", "HSE06 with spin–orbit coupling isn't set up here for magnets. The change that the coupling makes in r²SCAN+U would leave a gap of 2.35 eV, but what it does to this partly filled shell there needn't hold in HSE06."]}, "run_times": {"this_property": ["HSE06 single point with band energies (20 atoms, 36 k-points, bands at 7 k-points, spin-polarised): 57 s on 16 vCPUs (AMD EPYC).", "PBEsol+U single point (20 atoms, 12 k-points, spin-polarised): 6 s on 4 vCPUs (AMD EPYC).", "HSE06 single point (20 atoms, 36 k-points, spin-polarised): 3.8 min on 16 vCPUs (AMD EPYC).", "Together these used 76 vCPU-minutes."]}}